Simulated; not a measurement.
{"formula": "SeO2", "space_group": "Pmc2_1", "property": "band gap under pressure", "method": {"name": "r²SCAN+rVV10, from cells of slightly less and more volume with the shape and atoms relaxed, at 0 K", "program": "dft", "known_error": "In our tests of r²SCAN on nine mostly stiff crystals without moments, the gap's dE/d ln V was on average 1.0 eV from the measured one and its dE/dP 7 meV per GPa, though a soft crystal's error per GPa can be many times that."}, "notes": ["Its molecules, chains or layers are only weakly bound to one another, so the modulus, and any slope per GPa, is rough.", "The remaining notes are on the crystal's structure and ground state.", "A crystal with this formula and space group has been made, but this one began from another, predicted structure, and needn't have the same arrangement of atoms.", "The gap in r²SCAN+rVV10 is typically 20 to 30% too narrow, by our tests."], "caution": "Some of these results are doubtful; see the notes after them.", "structure": {"cell": {"a": 5.081, "b": 4.496, "c": 14.603}, "sites": [["Se", "2a", 0, -0.0423, 0], ["Se", "2a", 0, 0.5254, 0.2521], ["Se", "2b", 0.5, 0.0875, 0.8103], ["Se", "2b", 0.5, 0.335, 0.0629], ["O", "2a", 0, 0.1737, 0.2781], ["O", "2a", 0, 0.3976, 0.52], ["O", "2b", 0.5, -0.0574, 0.9124], ["O", "2b", 0.5, 0.5252, 0.6658], ["O", "4c", 0.249, 0.0593, 0.0831], ["O", "4c", 0.2502, 0.6367, 0.3327]], "relaxed_in": "r²SCAN+rVV10", "starting_structure": "a calculated one from the Alexandria database"}, "values": {"gap_slope_with_pressure_meV_per_GPa": -0.4, "gap_slope_with_log_volume_eV": 0.01, "least_direct_gap_slope_with_log_volume_eV": 1.13, "hydrostatic_bulk_modulus_GPa": 27.1}, "ground_state": {"method": "r²SCAN+rVV10", "program": "dft", "energy_above_hull_meV_per_atom": 0, "band_gap_eV": 4.07, "magnetic_order": "none"}, "notes_on_the_results": {"notes": ["With 2% less and more volume (steps of 0.02 in ln V), and the shape and atoms relaxed, the pressure changes by +0.58 and −0.50 GPa, which is a bulk modulus of 27.1 GPa. Each 1% of volume changes a by 0.13%, b by 0.17% and c by 0.70%.", "The r²SCAN+rVV10 gap changes by −2 meV when squeezed and by −1 meV when stretched, so dE/d ln V is 0.01 eV and dE/dP is −0.4 meV per GPa. The two sides differ, so that slope is rough.", "The least direct gap changes by −25 meV when squeezed and by +20 meV when stretched, so its dE/d ln V is 1.13 eV and its dE/dP is −41.9 meV per GPa.", "A slope of under 1 eV in the volume is within the method's error, so even its sign is unsure.", "The remaining notes are on the crystal's structure and ground state.", "The crystal's relaxation moved far from the starting structure."]}, "run_times": {"this_property": ["r²SCAN+rVV10 relaxation in a fixed cell, 8 runs (24 atoms, 120 k-points): from 15 s (2 steps) to 75 s (6 steps) on 16 vCPUs, summing to 5.4 min.", "r²SCAN+rVV10 single point with band energies, 3 runs (24 atoms, 32 k-points, bands at 55 k-points): 12 to 23 s each on 16 vCPUs, summing to 48 s.", "Together these used 99 vCPU-minutes."]}}